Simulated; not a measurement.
{"formula": "SiBr3", "space_group": "C2/m", "property": "electric field gradients and quadrupole couplings", "method": {"name": "r²SCAN+rVV10", "program": "dft", "known_error": "In our tests on 74 crystals, 83 quadrupole couplings of various elements lay typically 10% from the measured ones, and within 25% four times in five, though small ones can be far off."}, "notes": ["The gradients are for atoms at rest. Vzz is the tensor's principal value of largest size. A coupling is the size of eQVzz/h, for the isotope's tabulated quadrupole moment Q (Stone, IAEA, INDC(NDS)-0833, 2021). A site's number counts its element's sites in the structure's order.", "The remaining notes are on the crystal's structure and ground state.", "In a crystal of molecules, the gap in r²SCAN+rVV10 was typically 35 to 45% narrower than by G₀W₀ in our tests."], "structure": {"cell": {"a": 6.578, "b": 11.38, "c": 7.425, "beta": 107.92}, "sites": [["Si", "4i", 0.0494, 0, 0.1644], ["Br", "4i", 0.2435, 0, 0.7506], ["Br", "8j", 0.24, 0.1593, 0.2691]], "relaxed_in": "r²SCAN+rVV10", "starting_structure": "a measured one from the Crystallography Open Database"}, "values": {"sites": {"Si": {"Vzz_1e21_V_per_m2": -3.74, "asymmetry": 0.0}, "Br1": {"Vzz_1e21_V_per_m2": 46.4, "asymmetry": 0.04, "Vzz_axis": "towards a neighbouring Si", "isotope": "79Br", "quadrupole_coupling_size_MHz": 346, "highest_NQR_line_MHz": 173}, "Br2": {"Vzz_1e21_V_per_m2": 46.4, "asymmetry": 0.03, "Vzz_axis": "towards a neighbouring Si", "isotope": "79Br", "quadrupole_coupling_size_MHz": 347, "highest_NQR_line_MHz": 173}}}, "ground_state": {"method": "r²SCAN+rVV10", "program": "dft", "energy_above_hull_meV_per_atom": 5, "magnetic_order": "none"}, "notes_on_the_results": {"notes": ["By Löwdin's projections, Br1's p orbital along the axis of Vzz holds 1.46 electrons, and the two across it 1.90 each on average; Br2's p orbital along the axis of Vzz holds 1.46 electrons, and the two across it 1.90 each on average. These counts move charge from anions to cations, so they compare only between sites with like neighbours, and to about 0.03 electron. In our tests such counts followed large changes of a gradient, but not always those of about 10%."]}, "run_times": {"this_property": ["r²SCAN+rVV10 single point with electric field gradients (8 atoms, 180 k-points): 9 s on 4 vCPUs (AMD EPYC).", "r²SCAN+rVV10 single point (8 atoms, 180 k-points): 10 s on 4 vCPUs (AMD EPYC).", "Together these used 76 vCPU-seconds."]}}